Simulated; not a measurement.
{"formula": "NiPtCl6", "space_group": "P-31c", "property": "Bader charges", "method": {"name": "r²SCAN+U+rVV10 (U = 2.4 eV on Ni), with Bader's analysis of the density", "program": "our DFT code", "known_error": "In our tests on over 100 crystals, our DFT code's and VASP's mean charges of an element differed by 0.01 e in the median, and by about 0.3 e at most, in perchlorates, where our DFT code's match a calculation with all the electrons."}, "notes": ["A Bader charge is not an oxidation state: in a salt it's usually smaller, and in an alloy it also counts how the atoms share the space.", "Our own script averages the atoms' charges, and gives any maximum of the density on a bond between two like atoms of a non-metal or metalloid to those atoms.", "The values leave out spin–orbit coupling.", "The remaining notes are on the crystal's structure and ground state.", "In our tests on five chlorides and bromides, the gap in r²SCAN with a U was up to 1.5 eV too narrow.", "r²SCAN+U+rVV10 can choose the wrong magnetic order, or give one to a crystal that really has none."], "values": {"mean_charges_e": {"Ni": 1.16, "Pt": 1.07, "Cl": -0.37}, "mean_basin_volumes_Å3": {"Ni": 10.0, "Pt": 14.2, "Cl": 25.5}}, "structure": {"cell": {"a": 6.008, "c": 11.333}, "sites": [["Ni", "2a", 0, 0, 0.25], ["Pt", "2c", "1/3", "2/3", 0.25], ["Cl", "12i", 0.0217, 0.3425, 0.1323]], "relaxed_in": "r²SCAN+U+rVV10 (U = 2.4 eV on Ni)", "starting_structure": "a guess, made by putting other elements into another crystal's structure, and relaxing or resizing it with learned potentials"}, "ground_state": {"method": "r²SCAN+U+rVV10", "program": "our DFT code", "energy_above_hull_meV_per_atom": 0, "magnetic_order": "antiferromagnetic"}, "run_times": {"this_property": ["Our DFT code, r²SCAN+U+rVV10 single point with Bader charges (16 atoms, 144 k-points, spin-polarised): 62 s on 16 vCPUs (Intel Xeon)."]}}